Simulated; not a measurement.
{"what": "The passage of one Cr atom through monolayer 1H-MoSe₂ with a vacancy of one Mo and three of its Se neighbours (cut from the upper face).", "series": ["Metals through monolayer 1H-MoSe₂ with a vacancy of one Mo and three of its Se neighbours (cut from the upper face) (the metal changes)", "Cr through openings in monolayer 1H-MoSe₂ (the opening changes)"], "method": "Plane-wave PAW DFT in our DFT code, with a smooth cutoff about 480 eV, Gaussian smearing of 0.01 eV, a dipole correction and a search for lower electronic states at each minimum and top. Structures, and every value that names no other method, are from r²SCAN+rVV10 on Γ alone, at its own lattice constant. The values of HSE06+rVV10, rev-vdW-DF2, RPBE are single points at those structures, and not their own minima or saddles. HSE06's rVV10 has our DFT code's own fitted damping. RPBE has no dispersion. Each value under energies includes the change that r²SCAN+rVV10 gave on a Γ-centred 3×3 k-mesh. The periodic cell is neutral, with one guest, and the sheet free-standing, with no substrate, metal film or field. Energies are static, with no zero-point or thermal terms, and with collinear spin and no spin–orbit coupling.", "search": "The learned potential PET-MAD-S 1.6 proposed the structures: it dropped the atom on up to ten spots of each face (or of one, where they're alike) and put it at 16 random places in the sheet, all within 2.5 Å of the defect's middle, and relaxed 1 way through, of which 1 had its minima relaxed in DFT. The minima and tops given here were then relaxed in r²SCAN+rVV10, with every atom free and the cell fixed, the tops by a climbing elastic band. The atom was also dropped into the widest channel, and straight over the potential's best landing, in r²SCAN+rVV10 itself. The path is the lowest over all those hops, which may be joined through copies by symmetry. Hops that looked far lower than the highest weren't climbed. No path was tried on which the atom stays behind in place of one of the sheet's, so a lower route may exist. Bands were split at their relaxed dips, which then count as stops.", "lab_check": "The barriers are unchecked, as we found no measured one for a metal's passage through a known opening. Against related measurements, mostly on supported sheets or bulk crystals, r²SCAN+rVV10 missed two of our marks. Taking a top under the free atom's energy plus 0.3 eV as passable, it gave 4 of 5 reported outcomes (3 of them inferred with DFT's help), but not the only one that was blocked, Au at bilayer silica. For K on graphene it gave a binding 46% (0.46 eV) stronger, and a height just over 7% lower, than those on graphite, against marks of 25% and 7%. It met our marks on 6 bond lengths in graphene's holes (1.2% off on average; 4 are EXAFS fits of N-doped carbon powders) and on adatoms' sites and magnetism (5 of 6 right, but not Co's site).", "known_errors": "The search can miss a lower path or minimum. A second one, with other random starts and twice the effort, moved 5 of 58 random cases' barriers by over 0.1 eV: one down by 0.4 eV (53%), and four up by 8 to 14%. Another learned potential led DFT to a barrier over 0.1 eV lower in 2 of 27 (by 4 to 5%), and to such a deeper minimum in 1 of 28 (by 7% of its binding). Cells about twice as large moved 10 barriers by 0.05 eV on average (1.5% of their mean, but 45% of the smallest), and their binding energies by up to 7%, though the cases that depend most on the k-mesh weren't among them. In 4 cases VASP, on the same structures, differed by up to 0.02 eV in the barrier (at most 8%) and up to 0.13 eV in the binding energy (29% of that one).", "definitions": "A minimum counts if the guest has pulled none of the sheet's atoms from its place and lies within 3.3 Å of the defect's axis, or else only where no other was found. A landing is the lowest such one that an atom dropped from that side relaxed into, which can lie within the sheet, or at which the proposed paths stopped at over 2.2 Å from the middle on that side, if the way from there has the same top. A barrier is the path's top over that landing, so it leaves out the energy to get away again afterwards. The binding energy is the free atom's and the empty sheet's, less that of the deepest minimum that counts, which needn't lie on the path. A height is over the sheet's middle plane, as that lies about the atom. The solid metal is antiferromagnetic bcc Cr.", "doubts": ["Some of these results are doubtful; see the notes after them."], "empty_sheet": {"cell": "Mo26Se51", "unstrained_lattice_constant_A": 3.304, "faces_are_alike": false, "widest_straight_channel_radius_to_the_nuclei_A": 1.8, "cell_moment_muB": {"r²SCAN+rVV10": 0.0, "HSE06+rVV10": 0.0, "rev-vdW-DF2": 0.0, "RPBE": 0.0}, "highest_filled_and_lowest_empty_level_from_the_upper_vacuum_eV": {"r²SCAN+rVV10": [-5.38, -4.5], "HSE06+rVV10": [-5.7, -4.41]}, "about": "This is the lowest form that was found from starts near the plain cut. One whose atoms have hopped to other sites could be lower.", "largest_move_as_the_opening_relaxed_A": 2.61, "rebuilt": "Its lowest form that was found, which is used here, has moved one Se from a height of -1.7 to 0.9 Å."}, "free_atom_moment_muB": {"r²SCAN+rVV10": 6.0, "HSE06+rVV10": 6.0, "rev-vdW-DF2": 6.0, "RPBE": 6.0}, "outcome": "The lowest drop from below turned the rebuilt opening over, by moving one of its atoms across the sheet. The guest can pass without that, so the lower landing is taken instead as another drop's minimum, which is 0.20 eV higher in r²SCAN+rVV10 on the coarser k-mesh. A negative barrier means that those single points put the top's structure under the landing's, so that they show no barrier at that structure. In r²SCAN+rVV10 the opening holds the atom 3.1 eV more tightly than the perfect sheet does, so getting away costs more than passing.", "energies": {"barrier_from_above_eV": {"r²SCAN+rVV10": 0.26, "HSE06+rVV10": 0.29, "rev-vdW-DF2": 0.23, "RPBE": 0.15}, "barrier_from_below_eV": {"r²SCAN+rVV10": 0.05, "HSE06+rVV10": 0.03, "rev-vdW-DF2": -0.02, "RPBE": -0.01}, "binding_energy_eV": {"r²SCAN+rVV10": 4.25, "HSE06+rVV10": 3.94, "rev-vdW-DF2": 4.45, "RPBE": 3.88}, "top_over_the_free_atom_eV": {"r²SCAN+rVV10": -3.99, "HSE06+rVV10": -3.65, "rev-vdW-DF2": -4.22, "RPBE": -3.73}, "deepest_minimum_over_the_solid_metal_eV": {"r²SCAN+rVV10": -0.5}, "top_over_the_solid_metal_eV": {"r²SCAN+rVV10": -0.24}, "deepest_minimum_over_an_adatom_on_the_perfect_sheet_eV": {"r²SCAN+rVV10": -3.09, "HSE06+rVV10": -2.91, "rev-vdW-DF2": -3.31, "RPBE": -3.24}, "top_over_an_adatom_on_the_perfect_sheet_eV": {"r²SCAN+rVV10": -2.84, "HSE06+rVV10": -2.62, "rev-vdW-DF2": -3.08, "RPBE": -3.09}}, "agreement": {"barrier_from_above": "The 4 functionals span 0.14 eV (54% of r²SCAN+rVV10's value), and agree on the sign.", "binding_energy": "The 4 functionals span 0.57 eV (13% of r²SCAN+rVV10's value), and agree on the sign.", "top_over_the_free_atom": "The 4 functionals span 0.57 eV (14% of r²SCAN+rVV10's value), and agree on the sign."}, "landing_from_above": {"height_A": 0.11, "nearest_neighbours_A": {"Se": [2.42, 2.42, 2.45], "Mo": [2.77, 2.77]}, "guest_hirshfeld_moment_muB": 3.06, "guest_bader_charge_e": 0.86, "largest_move_of_a_sheet_atom_A": 0.44, "cell_moment_muB": {"r²SCAN+rVV10": 2.0, "HSE06+rVV10": 2.0, "rev-vdW-DF2": 2.0, "RPBE": 2.0}, "highest_filled_and_lowest_empty_level_from_the_upper_vacuum_eV": {"r²SCAN+rVV10": [-5.42, -4.95], "HSE06+rVV10": [-5.74, -4.77]}}, "landing_from_below": {"height_A": -0.48, "nearest_neighbours_A": {"Se": [2.39, 2.43, 2.43], "Mo": [2.92, 2.92]}, "guest_hirshfeld_moment_muB": 3.31, "guest_bader_charge_e": 0.85, "largest_move_of_a_sheet_atom_A": 0.81, "cell_moment_muB": {"r²SCAN+rVV10": 4.0, "HSE06+rVV10": 4.0, "rev-vdW-DF2": 4.0, "RPBE": 4.0}, "highest_filled_and_lowest_empty_level_from_the_upper_vacuum_eV": {"r²SCAN+rVV10": [-5.41, -5.02], "HSE06+rVV10": [-5.69, -4.96]}}, "top_of_the_path": {"height_A": -0.31, "nearest_neighbours_A": {"Se": [2.4, 2.43, 2.45], "Mo": [3.02, 3.02]}, "guest_hirshfeld_moment_muB": 3.25, "guest_bader_charge_e": 0.86, "largest_move_of_a_sheet_atom_A": 0.74, "cell_moment_muB": {"r²SCAN+rVV10": 2.0, "HSE06+rVV10": 2.0, "rev-vdW-DF2": 2.0, "RPBE": 2.0}, "highest_filled_and_lowest_empty_level_from_the_upper_vacuum_eV": {"r²SCAN+rVV10": [-5.35, -5.09], "HSE06+rVV10": [-5.75, -5.04]}, "energy_of_bending_the_sheet_alone_eV": 1.26}, "path": {"about": "From above to below, in r²SCAN+rVV10, without the finer mesh. Energies count from the landing from above, and the images' include the smearing's entropy.", "steps": [{"minimum_eV": 0.0, "height_A": 0.11, "nearest_neighbours_A": {"Se": [2.42, 2.42, 2.45], "Mo": [2.77, 2.77]}}, {"hop": "climbed", "top_eV": 0.25, "images_height_A": [0.11, 0.06, -0.03, -0.37, -0.31, -0.48], "images_eV": [0.0, 0.03, 0.12, 0.23, 0.25, 0.2], "images_cell_moment_muB": [2.0, 2.0, 2.0, 2.0, 2.0, 4.0]}, {"minimum_eV": 0.2, "height_A": -0.48, "nearest_neighbours_A": {"Se": [2.39, 2.43, 2.43], "Mo": [2.92, 2.92]}}], "crosses_this_far_from_the_axis_A": 0.5}, "structures": {"about": "Cartesian positions in Å, from r²SCAN+rVV10, of the guest and of 24 of the sheet's atoms about its way.", "cell": [[14.866, 8.583, 0.0], [-14.866, 8.583, 0.0], [0.0, 0.0, 17.0]], "empty": ["Mo 3.38 0.04 -0.09", "Se -3.30 1.85 1.64", "Se -3.29 1.95 -1.73", "Se 1.49 -0.78 -1.33", "Mo -1.69 2.83 -0.02", "Se 0.00 1.38 0.90", "Se -1.67 4.69 1.64", "Se -1.63 4.73 -1.67", "Mo 1.69 2.83 -0.02", "Se 3.30 1.85 1.64", "Se 3.29 1.95 -1.73", "Se 1.67 4.68 1.64", "Se 1.63 4.73 -1.67", "Mo -1.67 -2.89 -0.21", "Se 0.00 -3.60 1.54", "Se 0.00 -3.84 -1.81", "Mo 1.67 -2.88 -0.21", "Se 3.24 -3.75 1.56", "Se -3.24 -3.75 1.56", "Se -3.32 -3.85 -1.78", "Se -4.93 -0.96 1.61", "Se -4.98 -0.91 -1.74", "Mo -3.38 0.04 -0.09", "Se -1.49 -0.77 -1.32"], "landing_from_above": ["Cr 0.00 -0.64 0.06", "Mo 3.29 -0.02 -0.11", "Se -3.29 1.81 1.63", "Se -3.26 1.94 -1.70", "Se 1.60 -0.85 -1.74", "Mo -1.67 2.83 0.01", "Se 0.00 1.50 1.24", "Se -1.68 4.69 1.67", "Se -1.63 4.72 -1.65", "Mo 1.67 2.83 0.01", "Se 3.29 1.81 1.63", "Se 3.26 1.94 -1.70", "Se 1.68 4.69 1.67", "Se 1.63 4.72 -1.65", "Mo -1.67 -2.83 -0.22", "Se 0.00 -3.50 1.52", "Se 0.00 -3.84 -1.83", "Mo 1.67 -2.83 -0.22", "Se 3.23 -3.73 1.55", "Se -3.23 -3.73 1.55", "Se -3.33 -3.84 -1.80", "Se -4.87 -0.97 1.60", "Se -4.96 -0.92 -1.73", "Mo -3.29 -0.02 -0.11", "Se -1.60 -0.85 -1.74"], "landing_from_below": ["Cr 0.00 0.38 -0.36", "Mo 3.31 -0.02 -0.14", "Se -3.27 1.82 1.61", "Se -3.23 1.94 -1.69", "Se 1.60 -0.86 -1.72", "Mo -1.59 2.81 0.03", "Se 0.00 1.69 1.65", "Se -1.66 4.69 1.68", "Se -1.60 4.69 -1.63", "Mo 1.59 2.80 0.03", "Se 3.27 1.82 1.61", "Se 3.23 1.94 -1.69", "Se 1.66 4.69 1.68", "Se 1.60 4.69 -1.63", "Mo -1.66 -2.84 -0.20", "Se 0.00 -3.59 1.52", "Se 0.00 -3.84 -1.80", "Mo 1.66 -2.84 -0.20", "Se 3.24 -3.72 1.55", "Se -3.24 -3.72 1.55", "Se -3.30 -3.84 -1.78", "Se -4.88 -0.96 1.58", "Se -4.96 -0.92 -1.76", "Mo -3.31 -0.02 -0.14", "Se -1.60 -0.86 -1.72"], "top_of_the_path": ["Cr -0.27 0.09 -0.27", "Mo 3.32 -0.02 -0.10", "Se -3.26 1.79 1.60", "Se -3.21 1.92 -1.69", "Se 1.55 -0.81 -1.64", "Mo -1.58 2.79 0.04", "Se 0.02 1.61 1.60", "Se -1.65 4.69 1.69", "Se -1.59 4.68 -1.63", "Mo 1.60 2.80 0.05", "Se 3.29 1.81 1.63", "Se 3.22 1.94 -1.67", "Se 1.66 4.69 1.68", "Se 1.59 4.69 -1.63", "Mo -1.68 -2.78 -0.22", "Se 0.00 -3.55 1.51", "Se 0.00 -3.80 -1.80", "Mo 1.67 -2.82 -0.19", "Se 3.24 -3.71 1.56", "Se -3.24 -3.69 1.54", "Se -3.31 -3.83 -1.79", "Se -4.88 -0.96 1.56", "Se -4.98 -0.92 -1.77", "Mo -3.28 -0.05 -0.15", "Se -1.71 -0.92 -1.90"]}, "notes_on_the_results": {"doubts": ["The program couldn't confirm that the top is a first-order saddle."]}, "run_times": ["relaxation with r²SCAN+rVV10 in our DFT code (3 atoms): 7 s on 8 vCPUs (AMD EPYC).", "starting structures, relaxed by the learned potential PET-MAD-S 1.6 (77 atoms): 65 s on 4 vCPUs (AMD EPYC).", "r²SCAN+rVV10 relaxations in our DFT code, with searches for lower electronic states, 34 runs (77 to 78 atoms): 201 to 4,816 s each on 16 vCPUs (AMD EPYC, Intel Xeon).", "a search for resting places and paths, by the learned potential PET-MAD-S 1.6 (78 atoms): 292 s on 8 vCPUs (AMD EPYC).", "r²SCAN+rVV10 climbing elastic band in our DFT code, with a search for lower electronic states at its top, 2 runs (78 atoms): 4,321 to 7,220 s each on 16 vCPUs (AMD EPYC, Intel Xeon).", "single points in our DFT code, with searches for lower electronic states, by r²SCAN+rVV10, rev-vdW-DF2, RPBE, 5 runs (1 to 78 atoms): 35 to 2,919 s each on 16 vCPUs (AMD EPYC, Intel Xeon, Intel Xeon 6975P-C, Intel Xeon Platinum 8488C).", "HSE06+rVV10 single point in our DFT code, started from r²SCAN+rVV10's, with searches for lower electronic states, 3 runs (78 atoms): 122 to 185 s each on one H100.", "single points in our DFT code, with searches for lower electronic states, by r²SCAN+rVV10 (77 atoms): 993 s on 16 vCPUs (Intel Xeon Platinum 8488C).", "HSE06+rVV10 single point in our DFT code, started from r²SCAN+rVV10's, with searches for lower electronic states, 2 runs (1 to 77 atoms): 17 to 151 s each on one H200.", "r²SCAN+rVV10 relaxation of the solid metal in our DFT code (2 atoms): 10 s on 8 vCPUs (AMD EPYC)."]}